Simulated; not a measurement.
{"molecule": "YCl3(SMe2)", "what": "The cross section and rate for the ionisation of trichloro(dimethyl sulfide)yttrium by electrons, with its polarisability, in the gas", "formula": "C2H6Cl3SY", "ligands": {"SMe2": "dimethyl sulfide"}, "about": "Each species is calculated as one molecule in vacuum, in its lowest form found. Molecules are chosen to fill series, and some have never been made.", "series": ["The ions of MCl3(SMe2), in the gas", "The ions of YCl3L (L neutral), in the gas"], "method": {"structure": "The lowest form found of the neutral, a singlet, from starts that the learned potential OrbMol-v2 proposed. It was relaxed in ωB97X-D3(BJ), in PySCF.", "cross_section": "The binary-encounter-Bethe (BEB) model of Kim and Rudd (Phys. Rev. A 50, 3954), a formula with no fitted constant, on the binding and kinetic energies of Hartree–Fock orbitals from PySCF 2.15.1. Those are in def2-TZVP. The level with the largest share (96%) of the orbital that ωB97X-D3(BJ)'s ion lacks is moved to ωB97M-V's vertical ionisation energy, as is any that lies above that, and the others keep Hartree–Fock's energies, which are often too deep. The rates depend strongly on those levels, so they're rougher than the peak. It's the total over all the ions that a collision gives, but leaves out excitation followed by autoionisation. Orbitals of like energies are listed together. Atoms beyond Ne have that basis uncontracted, and SBKJC core potentials, after Huo and Kim (Chem. Phys. Lett. 319, 576). Ionisation from those cores is left out.", "on_G₀W₀'s_levels": "The same sum, on ωB97X-D3(BJ)'s orbitals in that basis, with their binding energies from PySCF's G₀W₀ (density-fitted, by analytic continuation), and with no level moved. Each estimates a band of the photoelectron spectrum, without spin–orbit coupling, though beyond about 20 eV a real band often breaks up into satellites. Levels that DFT puts deeper than 40 eV only keep DFT's energies, and are marked so. A level's make-up is Löwdin's, in the free atoms' orbitals.", "dipole_and_polarisability": "ωB97M-V without its VV10 term, in PySCF, with all electrons in x2c-TZVPPall and diffuse functions. The polarisability is the electronic part alone, from the dipole in small static fields."}, "checks_against_measurements": ["On 1 measured peak cross section of a transition metal's compound, BEB on Hartree–Fock's levels is off by 0.30 Å² (2.0%), but that is too few to judge. BEB on G₀W₀'s levels is off by 9.7%.", "The rates, and the cross sections away from the peak, aren't checked.", "On 23 measured first photoelectron bands of transition metals' compounds (mostly closed shells), G₀W₀ is off by a mean of 0.25 eV (2.6%) and at most 0.7 eV, which passes the limit of 5% that was set beforehand. Their deeper levels aren't checked.", "On 16 measured polarisabilities (of hydrides, halides, three metallocenes and OsO4), ωB97M-V is off by a mean of 0.31 Å³ (3.6%), which passes the limit of 6% that was set beforehand, as do its trends. It had no case like this one, so this counts as unchecked."], "vertical_ionisation_energy_eV": {"ωB97M-V": 10.68, "PBE0-D3(BJ)": 10.19, "r²SCAN-D4": 9.82, "B2GP-PLYP-D3(BJ)": 10.68, "CCSD(T)": 10.8}, "Hartree–Fock_orbitals_[binding_eV,kinetic_eV,electrons]": [[11.6, 23.0, 2, "moved to the ionisation energy"], [11.9, 22.5, 4], [12.2, 22.3, 8], [12.8, 24.1, 4], [13.3, 23.2, 2], [13.7, 24.8, 2], [15.0, 29.0, 2], [16.7, 27.1, 2], [17.0, 26.0, 2], [17.8, 23.6, 4], [23.5, 25.8, 2], [27.2, 34.0, 2], [28.0, 16.7, 4], [28.4, 14.7, 2], [30.6, 21.8, 2], [36.7, 35.1, 6], [61.8, 24.4, 2], [307.4, 435.9, 4]], "BEB_cross_section_Å²": {"12 eV": 0.197, "15 eV": 2.95, "20 eV": 8.15, "30 eV": 15.1, "50 eV": 20.7, "70 eV": 21.7, "100 eV": 20.9, "200 eV": 16.3, "500 eV": 9.4, "1000 eV": 5.65}, "its_peak": {"eV": 71, "Å²": 21.7}, "BEB_rate_coefficient_for_Maxwellian_electrons_m³_per_s": {"kT = 2 eV": {"value": 3.8e-16, "with_the_methods'_highest_and_lowest_ionisation_energies": [3.7e-16, 4.5e-16]}, "kT = 3 eV": {"value": 3.8e-15, "with_the_methods'_highest_and_lowest_ionisation_energies": [3.7e-15, 4.1e-15]}, "kT = 5 eV": {"value": 2.8e-14, "with_the_methods'_highest_and_lowest_ionisation_energies": [2.7e-14, 2.9e-14]}, "kT = 10 eV": {"value": 1.5e-13, "with_the_methods'_highest_and_lowest_ionisation_energies": [1.5e-13, 1.5e-13]}}, "on_G₀W₀'s_levels": {"G₀W₀_levels_[binding_eV,kinetic_eV,electrons,make-up]": [[11.0, 23.6, 2, "72% S 3p"], [11.2, 22.9, 4, "96% Cl 3p"], [11.4, 22.6, 8, "92% Cl 3p"], [12.0, 24.1, 4, "84% Cl 3p"], [12.4, 23.3, 2, "87% Cl 3p"], [13.1, 25.6, 2, "49% S 3p, 23% C 2p"], [14.2, 29.8, 2, "56% C 2p, 22% H 1s"], [15.6, 27.5, 2, "60% C 2p, 35% H 1s"], [16.0, 26.2, 2, "54% C 2p, 24% H 1s"], [16.6, 23.6, 4, "55% C 2p, 27% H 1s"], [21.0, 27.0, 2, "29% S 3s, 25% H 1s"], [23.5, 16.5, 4, "90% Cl 3s"], [23.7, 14.9, 2, "86% Cl 3s"], [24.1, 34.8, 2, "52% C 2s, 34% H 1s"], [26.4, 21.5, 2, "38% S 3s, 30% C 2s"], [33.1, 35.2, 6, "96% Y 4p"], [54.7, 24.5, 2, "98% Y 4s", "DFT's"], [281.4, 435.5, 4, "99% C 1s", "DFT's"]], "BEB_cross_section_Å²": {"12 eV": 0.591, "15 eV": 4.13, "20 eV": 9.98, "30 eV": 17.7, "50 eV": 23.6, "70 eV": 24.5, "100 eV": 23.4, "200 eV": 18.0, "500 eV": 10.3, "1000 eV": 6.16}, "its_peak": {"eV": 68, "Å²": 24.5}, "BEB_rate_coefficient_for_Maxwellian_electrons_m³_per_s": {"kT = 2 eV": 5.5e-16, "kT = 3 eV": 5.1e-15, "kT = 5 eV": 3.5e-14, "kT = 10 eV": 1.8e-13}, "agreement": "Its first level, at 10.97 eV, is 3% above ωB97M-V's vertical ionisation energy without its spin–orbit shift. Its peak is 13% above that on Hartree–Fock's levels, and its rate at kT = 3 eV is 34% above theirs."}, "in_ωB97M-V": {"dipole_moment_D": 4.86, "mean_polarisability_Å³": 18.6}, "atoms_in_ωB97X-D3(BJ)_Å": "Y 0.000 0.000 0.000; Cl 0.307 -2.123 1.217; Cl -1.233 -0.078 -2.122; Cl 0.439 2.081 1.227; C 2.418 -1.727 -1.899; S 2.468 -0.078 -1.179; C 3.495 -0.339 0.277; H 2.069 -2.462 -1.160; H 3.416 -1.995 -2.270; H 1.712 -1.686 -2.741; H 3.090 -1.154 0.893; H 3.481 0.599 0.848; H 4.523 -0.564 -0.036", "run_times": ["ωB97X-D3(BJ) relaxations of a neutral species, with its vibrations, and its single points in four functionals and with spin–orbit coupling, and its ions at that structure, its Hartree–Fock orbitals and its dipole in small fields, in PySCF (13 atoms): 1,002 s on 8 vCPUs (AMD EPYC).", "ωB97X-D3(BJ) single points of a neutral and its cation, with the neutral's Hartree–Fock orbitals and G0W0 levels, in PySCF (13 atoms): 187 s on 8 vCPUs (AMD EPYC)."]}